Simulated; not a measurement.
{"formula": "NaLuPd6O8", "space_group": "Pm-3", "property": "dilute substitutional solute", "of": {"solute": "Ag"}, "method": {"name": "r²SCAN supercell, relaxed in a fixed cell and corrected for its strain", "program": "dft", "known_error": "In pure non-magnetic metals, plain r²SCAN missed 22 measured heats of solution by 0.13 eV on average and up to 0.5, 32 changes of volume by 0.6 Å³ and up to 3.8, with transition metals' the worst, and 18 bindings with a vacancy by 0.07 eV and up to 0.2, and all three heats at saturation were 0.3 to 0.7 eV too high; no compound was checked."}, "notes": ["One atom of Ag took the place of one of Lu or Na or Pd or O in a supercell of 64 atoms that repeats every 9.9 Å, and the atoms were relaxed in the fixed cell. Each of four unlike sites was calculated."], "caution": "Some of these results are doubtful; see the notes after them.", "values": {"replaces": "Lu", "heat_of_solution_from_its_element_eV": 0.28, "chemical_potential_of_the_replaced_atom_for_that_heat_from_its_element_eV": -8.29, "heat_of_solution_at_saturation_eV": 0.36, "change_of_volume_Å3_per_solute_atom": -4.7}, "structure": {"cell": {"a": 5.743}, "sites": [["Na", "1a", 0, 0, 0], ["Lu", "1b", 0.5, 0.5, 0.5], ["Pd", "6f", 0.2501, 0, 0.5], ["O", "8i", 0.2615, 0.2615, 0.2615]], "relaxed_in": "r²SCAN", "starting_structure": "a calculated one from the Materials Project"}, "ground_state": {"method": "r²SCAN", "program": "dft", "energy_above_hull_meV_per_atom": 0, "magnetic_order": "none"}, "notes_on_the_results": {"notes": ["Its heat of solution on Lu is 0.28 eV, counted from fcc Ag (space group Fm-3m). That is for the growth of the host that favours the solute most, with a chemical potential, counted from the element at 0 K, of −8.29 eV for Lu, in equilibrium with O₂ gas at 1000 K and 1 bar, solid PdO from the Materials Project and solid NaPd₃O₄ from the Materials Project. The heat would be 0.42 eV on Na, 0.72 eV on Pd and 5.18 eV on O, in the growth that favours each. So those differences needn't be site preferences. The Ag prefers the site of Lu to that of Na by 0.43 eV where the host is grown poorest in Lu, the site of Na to that of Lu by 0.14 eV where it is poorest in Na, the site of Lu to that of Pd by 0.16 eV where it is poorest in Pd, and the site of Lu to that of Pd by 0.03 eV where it is poorest in O. At saturation the heat on Lu is 0.36 eV, with chemical potentials, counted from the elements at 0 K, of −0.08 eV for Ag and −8.29 eV for Lu, in equilibrium with O₂ gas at 1000 K and 1 bar, solid PdO from the Materials Project, solid NaPd₃O₄ from the Materials Project and solid PdAg from the Materials Project. The higher the heat at saturation, the less dissolves.", "With the Ag on Lu, relaxing moves the nearest atoms: 8 O by 0.22 Å outwards. The Ag stays on the site, and as nearest neighbours has 8 O at 2.59 Å. By the cell's stress and the host's bulk modulus, each atom of Ag would shrink the crystal by 4.7 Å³, or 40% of a mean atom's volume. For the fixed cell's strain, 0.01 eV has been taken off its energy there. The Ag has next to no moment.", "On Na the Ag would change the volume by +1.8 Å³, and has 8 O at 2.63 Å. On Pd it would change the volume by +3.8 Å³, and has 4 O at 2.14 Å. On O it would change the volume by +16.4 Å³, ends 0.99 Å off the site, and has 1 Na at 2.35 Å, 3 Pd at 2.39 Å and 3 O at 2.64 Å.", "No site between the atoms was calculated. Each cell was relaxed again after the Ag had been pushed 0.3 Å off its place, so that no symmetry could hold it. That gained no more than 0.02 eV. A lower form may still have been missed. Zero-point motion and the entropy of vibrations are left out.", "Only the neutral solute was calculated. The host's bands only touch or overlap slightly, so the real crystal may have a gap, and a charged solute may then cost less.", "The remaining notes are on the crystal's structure and ground state.", "The ground state's bands, in r²SCAN, touch or overlap only slightly, and that functional can close a real gap."]}, "run_times": {"this_property": ["Choice of a supercell: 3 s on 16 vCPUs (AMD EPYC).", "r²SCAN single point, 11 runs: from 11 s (16 atoms, 864 k-points) to 4.4 min (64 atoms, 6×6×6 k-mesh) on 16 vCPUs (Intel Xeon), summing to 15 min.", "r²SCAN relaxation in a fixed cell, 12 runs (64 atoms, 3×3×3 k-mesh): from 14 s (3 steps) to 2.8 min (7 steps) on 16 vCPUs (Intel Xeon), summing to 14 min.", "Together these used 7.8 vCPU-hours.", "Its runs, timed or not, include those on the perfect crystal, but not any shared ones behind its elements' energies and its competing phases."]}}